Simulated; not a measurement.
{"formula": "Ti5NbRh6", "space_group": "Immm", "property": "relaxed structure and formation energy", "method": {"name": "r²SCAN", "program": "dft", "known_error": "On alloys and other crystals with few anions or none in our tests, it missed measured formation enthalpies by 0.05 eV per atom and volumes by 1.5% on average. Its competing phases and elements may have used any of our builds. Put on one zero, their energies agreed within 0.13 meV per atom in nine of ten, but about one magnetic run in fifty ended in another state."}, "notes": ["A learned potential took the relaxation's first steps, and DFT finished it. No distortion of lower symmetry was looked for, except any that an order of spins or orbitals brings, so the crystal may be unstable against one.", "The hull is built from a list of measured and predicted phases of these elements, in the same method. Most of those were relaxed by a learned potential and then loosely by DFT, which in a few left the potential's cell as it was.", "In our tests the cohesive energies of 22 transition metals missed by 0.4 eV per atom on average, and a compound carries its elements' errors in proportion.", "The states at the Fermi level are averaged over about 0.1 eV.", "A label such as Ti1 counts that element's sites, in the structure's order.", "The formation energy is relative to ω-Ti (lower in r²SCAN than its usual form), bcc Nb and fcc Rh.", "Our list of phases has no other structure of this formula, so none was compared."], "values": {"formation_energy_eV_per_atom": -0.788, "energy_above_hull_meV_per_atom": 0, "cohesive_energy_eV_per_atom": 6.0, "band_gap_eV": 0.0, "states_at_fermi_level_per_eV_per_atom": 0.51, "unenhanced_sommerfeld_coefficient_mJ_per_K2_per_mol_of_atoms": 1.19, "density_g_per_cm3": 8.87, "volume_Å3_per_atom": 14.82, "magnetic_order": "none", "dimensions_of_bonding": 3, "is_polar": false, "nearest_neighbours_Å": {"Ti–Rh": 2.56, "Ti–Nb": 2.73}, "neighbours": {"Ti1": "8 Rh (4 at 2.56 and 4 at 2.58 Å), 4 Ti at 3.09 Å and 2 Nb at 3.48 Å", "Ti2": "8 Rh (2 at 2.65, 2 at 2.78 and 4 at 2.86 Å), 2 Nb at 2.73 Å and 2 Ti at 2.96 Å [cuboctahedron]", "Ti3": "8 Rh (2 at 2.61, 4 at 2.63 and 2 at 2.70 Å) and 4 Ti (2 at 2.96 and 2 at 3.09 Å)", "Nb": "6 Ti (4 at 2.73 and 2 at 3.48 Å) and 8 Rh (4 at 2.80 and 4 at 2.90 Å)", "Rh1": "6 Ti (2 at 2.56, 2 at 2.65 and 2 at 2.70 Å), 2 Nb at 2.90 Å and 5 Rh at 2.94 Å", "Rh2": "7 Ti at 2.58 to 2.86 Å, 1 Nb at 2.80 Å and 5 Rh (2 at 2.92, 2 at 2.94 and 1 at 3.12 Å)"}, "lowest_mixture_of_other_formulas": [{"formula": "Ti9Rh11", "space_group": "I4/m", "share_of_atoms": 0.556, "formation_energy_eV_per_atom": -0.842, "structure_is_from": "our own calculations"}, {"formula": "TiRh", "space_group": "Cmcm", "share_of_atoms": 0.333, "formation_energy_eV_per_atom": -0.814, "structure_is_by_analogy": true}, {"formula": "Nb3Rh", "space_group": "Pm-3n", "share_of_atoms": 0.111, "formation_energy_eV_per_atom": -0.315, "structure_is_from": "the Materials Project"}], "energy_above_that_mixture_meV_per_atom": -13}, "structure": {"cell": {"a": 4.201, "b": 6.953, "c": 12.177}, "sites": [["Ti", "2a", 0, 0, 0], ["Ti", "4i", 0, 0, 0.3573], ["Ti", "4j", 0.5, 0, 0.1861], ["Nb", "2d", 0.5, 0, 0.5], ["Rh", "4h", 0, 0.2884, 0.5], ["Rh", "8l", 0, 0.2245, 0.1683]], "relaxed_in": "r²SCAN", "before_relaxation": {"source": "a calculated one from the Alexandria database", "space_group": "Immm", "cell": {"a": 4.215, "b": 7.021, "c": 12.247}, "sites": [["Ti", "2a", 0, 0, 0], ["Ti", "4i", 0, 0, 0.3568], ["Ti", "4j", 0.5, 0, 0.1866], ["Nb", "2d", 0.5, 0, 0.5], ["Rh", "4h", 0, 0.2876, 0.5], ["Rh", "8l", 0, 0.2254, 0.1683]]}}, "notes_on_the_results": {"notes": ["The relaxed crystal is itself among the listed phases, one from Alexandria.", "No lower state came from starting with parallel or opposed spins."]}, "run_times": {"relaxation_and_ground_state": ["The learned potential PET-MAD, first guess at the structure, which DFT may not use (12 atoms): 13 s on 4 vCPUs (Intel Xeon).", "r²SCAN single point, 8 runs: from 8 s (12 atoms, 48 k-points, spin-polarised) to 2.1 min (24 atoms, 96 k-points, spin-polarised, light settings) on 4 vCPUs, summing to 5.2 min.", "r²SCAN single point, 3 runs (24 atoms, 96 k-points, spin-polarised, light settings): 14 to 26 s each on 16 vCPUs (AMD EPYC), summing to 62 s.", "r²SCAN relaxation (12 atoms, 243 k-points, 6 steps): 26 s on 4 vCPUs (AMD EPYC 9R45).", "r²SCAN relaxation (12 atoms, 480 k-points, 5 steps): 14 s on 16 vCPUs (AMD EPYC).", "r²SCAN single point with band energies (12 atoms, 240 k-points, bands at 192 k-points): 76 s on 4 vCPUs (Intel Xeon Platinum 8375C).", "Together these used 49 vCPU-minutes."]}}